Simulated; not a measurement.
{"series": "Wet etching of Ti(OH)₃–OTi(OH)₃, with no further water molecules", "what_changes": "the etchant", "about": "These values are gathered from the members' own records, and the series may have further members that aren't given here. A pair of members is compared in the methods that have both. The methods disagree on it if two put it in opposite orders, each by more than any stated margin, and it's otherwise too close to tell if one is within that margin. Signs are counted likewise. A percentage is null where the mean size is within the margin. Agreement between methods doesn't show that they're right.", "quantities": [{"quantity": "the free-energy barrier at 25 °C, in kJ/mol, as the largest rise from the separate reactants, their complex or an intermediate", "methods_and_checks": ["Each cluster is a free molecule, whose name gives the bond that breaks after a dash, or as atoms 1 and 2 of its SMILES, and one step's rate isn't a film's etch rate. The functionals' values are def2-TZVPD single points by PySCF 2.15.1, in SMD water unless another continuum is named, on B3LYP-D4's structures, which a learned potential proposed, and with B3LYP-D4's vibrations. Any CCSD(T) is Psi4 1.11's DLPNO, with MP2's correction to the basis limit and ωB97M-V's solvation. The separate reactants are the cluster alone, and the etchant with its waters, each at 1 mol/L but for water, which is pure. Every method's barrier is along the path whose top is the lowest found by ωB97M-V, though it may start from a minimum beside that path, and every method's highest free energy is on that same path, which needn't be the lowest by the other methods. These calculations missed their check against measurements. ωB97M-V's barriers are 13 kJ/mol (17%) off on average for molecules in water, and order 49 of 53 clearly different pairs rightly, but its differences are about as far off as the measured ones are large. Against films' etch rates it's 27 kJ/mol (30%) off for Si, Ge and their compounds, and 44 (54%) too low for metals' oxides. It orders only 24 of 35 clear pairs of films rightly, and wrongly makes nitride faster than silica in dilute HF, and Ge slower than Si in H₂O₂.", "A metal starts with at most four neighbours here, fewer than it has in many solids, and so may react far more easily than its film. Its levels include its uptake of water, which is taken to be fast, so they aren't like for like with a nonmetal's. It can take up only the case's own few waters, which it shares with any second metal, so it may still have too few.", {"for": ["OH⁻", "H₃O⁺ (hydrolysis)", "F⁻", "HF₂⁻"], "about": "The continuum alone hydrates a small ion too weakly, so with few waters the separate reactants lie too high, by tens of kJ/mol where there are none, and the levels above them are too low. The barrier can still be much higher, with so little water to carry a proton or hydrate the group that leaves."}, {"for": ["OH⁻", "H₃O⁺ (hydrolysis)"], "about": "Water's own path also runs in such a bath, so a barrier above water's doesn't mean that this etchant slows the step."}], "members": [{"member": "water", "note": "Hydrolysis.", "ωB97M-V": 45.8, "PBE0-D3(BJ)": 48.8, "r²SCAN-D4": 43.5, "LC-ωPBE-D3(BJ)": 48.7, "ωB97M-V in C-PCM": 44.8}, {"member": "OH⁻", "note": "Hydrolysis.", "ωB97M-V": 31.2, "PBE0-D3(BJ)": 38.3, "r²SCAN-D4": 35.5, "LC-ωPBE-D3(BJ)": 33.1, "ωB97M-V in C-PCM": 30.8}, {"member": "H₃O⁺ (hydrolysis)", "note": "Hydrolysis.", "ωB97M-V": 52.3, "PBE0-D3(BJ)": 50.1, "r²SCAN-D4": 52.7, "LC-ωPBE-D3(BJ)": 48.2, "ωB97M-V in C-PCM": 68.9}, {"member": "HF", "note": "Binding first.", "ωB97M-V": 70.4, "PBE0-D3(BJ)": 60.8, "r²SCAN-D4": 63.9, "LC-ωPBE-D3(BJ)": 62.4, "ωB97M-V in C-PCM": 85.8}, {"member": "F⁻", "note": "Binding first.", "ωB97M-V": 45.0, "PBE0-D3(BJ)": 51.7, "r²SCAN-D4": 46.5, "LC-ωPBE-D3(BJ)": 47.2, "ωB97M-V in C-PCM": 47.7}, {"member": "HF₂⁻", "note": "Binding first.", "ωB97M-V": 44.4, "PBE0-D3(BJ)": 51.8, "r²SCAN-D4": 48.9, "LC-ωPBE-D3(BJ)": 43.7, "ωB97M-V in C-PCM": 51.8}, {"member": "H₃PO₄", "note": "Binding first.", "ωB97M-V": 58.5, "PBE0-D3(BJ)": 60.8, "r²SCAN-D4": 57.8, "LC-ωPBE-D3(BJ)": 51.3, "ωB97M-V in C-PCM": 54.1}], "agreement": {"margin": 4.0, "all methods": {"on_each_member's_sign": {"agree": 7, "disagree": 0}, "on_each_pair's_order": {"agree": 11, "disagree": 2, "too_close_to_tell": 8}}, "PBE0-D3(BJ) against ωB97M-V": {"on_each_member's_sign": {"agree": 7, "disagree": 0}, "on_each_pair's_order": {"agree": 14, "disagree": 0, "too_close_to_tell": 7}, "mean_difference": 2.1, "mean_absolute_difference_as_percent_of_the_mean_size": 11.0, "mean_absolute_difference_in_changes_between_members_as_percent_of_their_mean_size": 48.3}, "r²SCAN-D4 against ωB97M-V": {"on_each_member's_sign": {"agree": 7, "disagree": 0}, "on_each_pair's_order": {"agree": 17, "disagree": 0, "too_close_to_tell": 4}, "mean_difference": 0.171, "mean_absolute_difference_as_percent_of_the_mean_size": 5.8, "mean_absolute_difference_in_changes_between_members_as_percent_of_their_mean_size": 31.6}, "LC-ωPBE-D3(BJ) against ωB97M-V": {"on_each_member's_sign": {"agree": 7, "disagree": 0}, "on_each_pair's_order": {"agree": 14, "disagree": 0, "too_close_to_tell": 7}, "mean_difference": -1.86, "mean_absolute_difference_as_percent_of_the_mean_size": 7.8, "mean_absolute_difference_in_changes_between_members_as_percent_of_their_mean_size": 37.6}, "ωB97M-V in C-PCM against ωB97M-V": {"on_each_member's_sign": {"agree": 7, "disagree": 0}, "on_each_pair's_order": {"agree": 16, "disagree": 1, "too_close_to_tell": 4}, "mean_difference": 5.19, "mean_absolute_difference_as_percent_of_the_mean_size": 13.8, "mean_absolute_difference_in_changes_between_members_as_percent_of_their_mean_size": 67.7}}}, {"quantity": "the path's highest free energy above the separate reactants at 25 °C, in kJ/mol", "methods_and_checks": ["Each cluster is a free molecule, whose name gives the bond that breaks after a dash, or as atoms 1 and 2 of its SMILES, and one step's rate isn't a film's etch rate. The functionals' values are def2-TZVPD single points by PySCF 2.15.1, in SMD water unless another continuum is named, on B3LYP-D4's structures, which a learned potential proposed, and with B3LYP-D4's vibrations. Any CCSD(T) is Psi4 1.11's DLPNO, with MP2's correction to the basis limit and ωB97M-V's solvation. The separate reactants are the cluster alone, and the etchant with its waters, each at 1 mol/L but for water, which is pure. Every method's barrier is along the path whose top is the lowest found by ωB97M-V, though it may start from a minimum beside that path, and every method's highest free energy is on that same path, which needn't be the lowest by the other methods. These calculations missed their check against measurements. ωB97M-V's barriers are 13 kJ/mol (17%) off on average for molecules in water, and order 49 of 53 clearly different pairs rightly, but its differences are about as far off as the measured ones are large. Against films' etch rates it's 27 kJ/mol (30%) off for Si, Ge and their compounds, and 44 (54%) too low for metals' oxides. It orders only 24 of 35 clear pairs of films rightly, and wrongly makes nitride faster than silica in dilute HF, and Ge slower than Si in H₂O₂.", "A metal starts with at most four neighbours here, fewer than it has in many solids, and so may react far more easily than its film. Its levels include its uptake of water, which is taken to be fast, so they aren't like for like with a nonmetal's. It can take up only the case's own few waters, which it shares with any second metal, so it may still have too few.", {"for": ["OH⁻", "H₃O⁺ (hydrolysis)", "F⁻", "HF₂⁻"], "about": "The continuum alone hydrates a small ion too weakly, so with few waters the separate reactants lie too high, by tens of kJ/mol where there are none, and the levels above them are too low. The barrier can still be much higher, with so little water to carry a proton or hydrate the group that leaves."}, {"for": ["OH⁻", "H₃O⁺ (hydrolysis)"], "about": "Water's own path also runs in such a bath, so a barrier above water's doesn't mean that this etchant slows the step."}], "members": [{"member": "water", "ωB97M-V": 45.8, "PBE0-D3(BJ)": 47.4, "r²SCAN-D4": 42.6, "LC-ωPBE-D3(BJ)": 48.7, "ωB97M-V in C-PCM": 44.3}, {"member": "OH⁻", "ωB97M-V": -58.6, "PBE0-D3(BJ)": -55.9, "r²SCAN-D4": -62.4, "LC-ωPBE-D3(BJ)": -56.6, "ωB97M-V in C-PCM": -93.3}, {"member": "H₃O⁺ (hydrolysis)", "ωB97M-V": 3.5, "PBE0-D3(BJ)": 0.8, "r²SCAN-D4": 2.7, "LC-ωPBE-D3(BJ)": -1.1, "ωB97M-V in C-PCM": 1.0}, {"member": "HF", "ωB97M-V": 23.9, "PBE0-D3(BJ)": 18.6, "r²SCAN-D4": 12.4, "LC-ωPBE-D3(BJ)": 17.6, "ωB97M-V in C-PCM": 38.7}, {"member": "F⁻", "ωB97M-V": -44.4, "PBE0-D3(BJ)": -41.9, "r²SCAN-D4": -53.7, "LC-ωPBE-D3(BJ)": -40.2, "ωB97M-V in C-PCM": -47.5}, {"member": "HF₂⁻", "ωB97M-V": -2.9, "PBE0-D3(BJ)": 1.4, "r²SCAN-D4": -12.0, "LC-ωPBE-D3(BJ)": 6.2, "ωB97M-V in C-PCM": -5.9}, {"member": "H₃PO₄", "ωB97M-V": 18.8, "PBE0-D3(BJ)": 16.1, "r²SCAN-D4": 11.6, "LC-ωPBE-D3(BJ)": 11.8, "ωB97M-V in C-PCM": 20.9}], "agreement": {"margin": 4.0, "all methods": {"on_each_member's_sign": {"agree": 5, "disagree": 1, "too_close_to_tell": 1}, "on_each_pair's_order": {"agree": 19, "disagree": 1, "too_close_to_tell": 1}}, "PBE0-D3(BJ) against ωB97M-V": {"on_each_member's_sign": {"agree": 5, "disagree": 0, "too_close_to_tell": 2}, "on_each_pair's_order": {"agree": 19, "disagree": 0, "too_close_to_tell": 2}, "mean_difference": 0.0571, "mean_absolute_difference_as_percent_of_the_mean_size": 11.0, "mean_absolute_difference_in_changes_between_members_as_percent_of_their_mean_size": 9.5}, "r²SCAN-D4 against ωB97M-V": {"on_each_member's_sign": {"agree": 5, "disagree": 0, "too_close_to_tell": 2}, "on_each_pair's_order": {"agree": 20, "disagree": 0, "too_close_to_tell": 1}, "mean_difference": -6.41, "mean_absolute_difference_as_percent_of_the_mean_size": 22.7, "mean_absolute_difference_in_changes_between_members_as_percent_of_their_mean_size": 10.5}, "LC-ωPBE-D3(BJ) against ωB97M-V": {"on_each_member's_sign": {"agree": 5, "disagree": 0, "too_close_to_tell": 2}, "on_each_pair's_order": {"agree": 20, "disagree": 1}, "mean_difference": 0.0429, "mean_absolute_difference_as_percent_of_the_mean_size": 18.2, "mean_absolute_difference_in_changes_between_members_as_percent_of_their_mean_size": 16.3}, "ωB97M-V in C-PCM against ωB97M-V": {"on_each_member's_sign": {"agree": 5, "disagree": 0, "too_close_to_tell": 2}, "on_each_pair's_order": {"agree": 21, "disagree": 0}, "mean_difference": -3.99, "mean_absolute_difference_as_percent_of_the_mean_size": 31.2, "mean_absolute_difference_in_changes_between_members_as_percent_of_their_mean_size": 34.0}}}, {"quantity": "the free energy of the whole reaction with the neutral reagent, between separate molecules with no explicit water at 25 °C, in kJ/mol", "methods_and_checks": ["Each cluster is a free molecule, whose name gives the bond that breaks after a dash, or as atoms 1 and 2 of its SMILES, and one step's rate isn't a film's etch rate. The functionals' values are def2-TZVPD single points by PySCF 2.15.1, in SMD water unless another continuum is named, on B3LYP-D4's structures, which a learned potential proposed, and with B3LYP-D4's vibrations. Any CCSD(T) is Psi4 1.11's DLPNO, with MP2's correction to the basis limit and ωB97M-V's solvation. The separate reactants are the cluster alone, and the etchant with its waters, each at 1 mol/L but for water, which is pure.", "Against eight measured equilibria, ωB97M-V's net reactions are 28 kJ/mol (109%) too favourable for the four in which HF replaces a borate's OH, and 6 (47%) off on average for the rest.", {"for": ["HF"], "about": "Against the NBS tables (Wagman et al., J. Phys. Chem. Ref. Data 11, Suppl. 2, 1982), ωB97M-V in SMD hydrates a lone HF 14 kJ/mol (43%) too weakly, and a water 4 kJ/mol (16%) too strongly, which by itself makes the side with HF too high."}], "members": [{"member": "water", "ωB97M-V": 10.6, "PBE0-D3(BJ)": 14.3, "r²SCAN-D4": 14.1, "LC-ωPBE-D3(BJ)": 12.0, "CCSD(T)": 25.3, "ωB97M-V in C-PCM": 9.7}, {"member": "HF", "ωB97M-V": -37.7, "PBE0-D3(BJ)": -33.2, "r²SCAN-D4": -36.6, "LC-ωPBE-D3(BJ)": -39.4, "CCSD(T)": -19.1, "ωB97M-V in C-PCM": -35.1}, {"member": "H₃PO₄", "ωB97M-V": -0.7, "PBE0-D3(BJ)": 0.1, "r²SCAN-D4": 2.4, "LC-ωPBE-D3(BJ)": -2.8, "CCSD(T)": 10.0, "ωB97M-V in C-PCM": 4.9}], "agreement": {"margin": 4.0, "all methods": {"on_each_member's_sign": {"agree": 2, "disagree": 0, "too_close_to_tell": 1}, "on_each_pair's_order": {"agree": 3, "disagree": 0}}, "PBE0-D3(BJ) against ωB97M-V": {"on_each_member's_sign": {"agree": 2, "disagree": 0, "too_close_to_tell": 1}, "on_each_pair's_order": {"agree": 3, "disagree": 0}, "mean_difference": 3.0, "mean_absolute_difference_as_percent_of_the_mean_size": 18.4, "mean_absolute_difference_in_changes_between_members_as_percent_of_their_mean_size": 7.7}, "r²SCAN-D4 against ωB97M-V": {"on_each_member's_sign": {"agree": 2, "disagree": 0, "too_close_to_tell": 1}, "on_each_pair's_order": {"agree": 3, "disagree": 0}, "mean_difference": 2.57, "mean_absolute_difference_as_percent_of_the_mean_size": 15.7, "mean_absolute_difference_in_changes_between_members_as_percent_of_their_mean_size": 5.0}, "LC-ωPBE-D3(BJ) against ωB97M-V": {"on_each_member's_sign": {"agree": 2, "disagree": 0, "too_close_to_tell": 1}, "on_each_pair's_order": {"agree": 3, "disagree": 0}, "mean_difference": -0.8, "mean_absolute_difference_as_percent_of_the_mean_size": 10.6, "mean_absolute_difference_in_changes_between_members_as_percent_of_their_mean_size": 7.2}, "CCSD(T) against ωB97M-V": {"on_each_member's_sign": {"agree": 2, "disagree": 0, "too_close_to_tell": 1}, "on_each_pair's_order": {"agree": 3, "disagree": 0}, "mean_difference": 14.7, "mean_absolute_difference_as_percent_of_the_mean_size": 89.8, "mean_absolute_difference_in_changes_between_members_as_percent_of_their_mean_size": 16.4}, "ωB97M-V in C-PCM against ωB97M-V": {"on_each_member's_sign": {"agree": 2, "disagree": 0, "too_close_to_tell": 1}, "on_each_pair's_order": {"agree": 3, "disagree": 0}, "mean_difference": 2.43, "mean_absolute_difference_as_percent_of_the_mean_size": 18.6, "mean_absolute_difference_in_changes_between_members_as_percent_of_their_mean_size": 13.5}}}]}